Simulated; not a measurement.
{"formula": "Fr2NpI6", "space_group": "Fm-3m", "property": "Bader charges", "method": {"name": "r²SCAN+U (U = 1 eV on Np), with Bader's analysis of the density", "program": "our DFT code", "known_error": "In our tests on over 100 crystals, our DFT code's and VASP's mean charges of an element differed by 0.01 e in the median, and by about 0.3 e at most, in perchlorates, where our DFT code's match a calculation with all the electrons."}, "notes": ["A Bader charge is not an oxidation state: in a salt it's usually smaller, and in an alloy it also counts how the atoms share the space.", "Our own script averages the atoms' charges, and gives any maximum of the density on a bond between two like atoms of a non-metal or metalloid to those atoms.", "The values leave out spin–orbit coupling.", "The remaining notes are on the crystal's structure and ground state.", "Nearly all the compounds of Fr from which the hull is built are copies of like elements' compounds, so a missing competing phase is likelier than usual.", "The ground state's moments on neptunium are the spins alone, without the orbital moments that spin–orbit coupling brings. The real moments on neptunium, and their order, may be quite different, or they may vanish.", "With spin–orbit coupling a gap in r²SCAN+U is usually too narrow, so it needn't be nearer the real one than the gap without.", "r²SCAN+U can choose the wrong magnetic order, or give one to a crystal that really has none."], "caution": "The crystal's structure or ground state is in some doubt; see the notes after the results.", "values": {"mean_charges_e": {"Fr": 0.86, "Np": 1.94, "I": -0.61}, "mean_basin_volumes_Å3": {"Fr": 48.1, "Np": 21.1, "I": 53.8}}, "structure": {"cell": {"a": 12.104}, "sites": [["Fr", "8c", 0.25, 0.25, 0.25], ["Np", "4a", 0, 0, 0], ["I", "24e", 0.2482, 0, 0]], "relaxed_in": "r²SCAN+U (U = 1 eV on Np)", "starting_structure": "a guess, made by putting other elements into another crystal's structure, with its cell estimated from like compounds, by learned potentials and a fit to DFT's volumes"}, "ground_state": {"method": "r²SCAN+U", "program": "our DFT code", "energy_above_hull_meV_per_atom": 0, "magnetic_order": "antiferromagnetic"}, "notes_on_the_results": {"notes": ["The remaining notes are on the crystal's structure and ground state.", "The ground state's band edges weren't searched for again with spin–orbit coupling, so its gap with that may be too wide."]}, "run_times": {"this_property": ["Our DFT code, r²SCAN+U single point with Bader charges (18 atoms, 54 k-points, spin-polarised): 78 s on 16 vCPUs (Intel Xeon)."]}}